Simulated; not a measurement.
{"formula": "CsCdPuSe3", "space_group": "Cmcm", "property": "band gap", "method": {"name": "HSE06, without phonons or spin–orbit coupling", "program": "dft", "known_error": "We have no test on such magnets, and in our tests on four magnetic dioxides of actinides HSE06 missed the measured gap by 0.3 eV on average."}, "notes": ["The least direct gap is taken within one spin.", "Spin–orbit coupling, which is left out, splits a partly filled f shell, and may change this gap markedly.", "Coordinates of k are in the reciprocal axes of the conventional cell.", "The remaining notes are on the crystal's structure and ground state.", "A partly filled 5f shell has several states in r²SCAN, and a calculation can end in one that is up to 0.1 eV per atom above the lowest, with another gap and another ranking of the magnetic orders.", "r²SCAN puts the filled 5f levels of plutonium too high and the empty ones too low, so the real gap may be much wider than r²SCAN's.", "r²SCAN+rVV10 can choose the wrong magnetic order, or give one to a crystal that really has none."], "caution": "The crystal's structure or ground state is in some doubt; see the notes after the results.", "values": {"band_gap_eV": 2.17, "gap_type": "indirect", "valence_top_at": "Γ", "conduction_bottom_at": "zone-boundary point k = (0.5, 0.5, 0)", "least_direct_gap_eV": 2.43, "least_direct_gap_at": "Γ", "band_gap_with_spin_orbit_eV": null}, "structure": {"cell": {"a": 4.336, "b": 15.725, "c": 11.283}, "sites": [["Cs", "4c", 0, 0.257, 0.25], ["Cd", "4c", 0, 0.5413, 0.25], ["Pu", "4a", 0, 0, 0], ["Se", "4c", 0, 0.9393, 0.25], ["Se", "8f", 0, 0.3778, 0.5489]], "relaxed_in": "r²SCAN+rVV10", "starting_structure": "a calculated one from the Open Quantum Materials Database"}, "ground_state": {"method": "r²SCAN+rVV10", "program": "dft", "energy_above_hull_meV_per_atom": 0, "band_gap_eV": 0.59, "band_gap_with_spin_orbit_eV": 0.55, "magnetic_order": "ferromagnetic", "kind_of_order_is_decided_in_this_method": false}, "notes_on_the_results": {"notes": ["Both edges belong to the majority spin.", "HSE06 with spin–orbit coupling isn't set up here for magnets. The change that the coupling makes in r²SCAN+rVV10 would leave a gap of 2.14 eV, but what it does to this partly filled shell there needn't hold in HSE06.", "The remaining notes are on the crystal's structure and ground state.", "The ground state's moments on plutonium are the spins alone, without the orbital moments that spin–orbit coupling brings. The real moments on plutonium, and their order, may be quite different, or they may vanish.", "The magnetic order is undecided, since the lowest states are too close to rank with confidence."]}, "run_times": {"this_property": ["HSE06 single point with band energies, 2 runs (12 atoms, 24 k-points, bands at 6 k-points, spin-polarised): 11 to 15 min each on 16 vCPUs (Intel Xeon).", "PBEsol+U single point, 2 runs (12 atoms, 10 k-points, spin-polarised): 25 to 90 s each on 4 vCPUs (Intel Xeon).", "PBEsol+U search for the lowest filling of the orbitals (12 atoms, 10 k-points, spin-polarised, light settings): 2.9 min on 4 vCPUs (Intel Xeon).", "Together these used 7.2 vCPU-hours."]}}